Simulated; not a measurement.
{"formula": "Pb5Zr3Ti2O15", "space_group": "R3m", "property": "Bader charges", "method": {"name": "r²SCAN, with Bader's analysis of the density", "program": "our DFT code", "known_error": "In our tests on over 100 crystals, our DFT code's and VASP's mean charges of an element differed by 0.01 e in the median, and by about 0.3 e at most, in perchlorates, where our DFT code's match a calculation with all the electrons."}, "notes": ["Sites are numbered by element in the order of the structure's list, and are given only where an element's atoms differ by 0.05 e or more.", "A Bader charge is not an oxidation state: in a salt it's usually smaller, and in an alloy it also counts how the atoms share the space.", "Our own script averages the atoms' charges, and gives any maximum of the density on a bond between two like atoms of a non-metal or metalloid to those atoms.", "The values leave out spin–orbit coupling.", "The remaining notes are on the crystal's structure and ground state.", "In a wide-gap oxide of Ti, V, Nb, Ta, Mo or W, the gap in r²SCAN is typically 0 to 15% below the measured edge of absorption, by our tests.", "With spin–orbit coupling a gap in r²SCAN is usually too narrow, so it needn't be nearer the real one than the gap without."], "values": {"mean_charges_e": {"Pb": 1.39, "Zr": 2.65, "Ti": 2.33, "O": -1.3}, "charges_of_unlike_sites_e": {"Pb1": 1.37, "Pb2": 1.41, "Pb3": 1.39, "Pb4": 1.38, "Pb5": 1.43, "O1": -1.27, "O2": -1.26, "O3": -1.34, "O4": -1.34, "O5": -1.32}, "mean_basin_volumes_Å3": {"Pb": 20.7, "Zr": 10.0, "Ti": 7.1, "O": 13.2}}, "structure": {"cell": {"a": 5.77, "c": 35.955}, "sites": [["Pb", "3a", 0, 0, 0], ["Pb", "3a", 0, 0, 0.1932], ["Pb", "3a", 0, 0, 0.3977], ["Pb", "3a", 0, 0, 0.5971], ["Pb", "3a", 0, 0, 0.7919], ["Zr", "3a", 0, 0, 0.2868], ["Zr", "3a", 0, 0, 0.6895], ["Zr", "3a", 0, 0, 0.8849], ["Ti", "3a", 0, 0, 0.0899], ["Ti", "3a", 0, 0, 0.487], ["O", "9b", 0.1657, 0.8343, 0.511], ["O", "9b", 0.1689, 0.8311, 0.1141], ["O", "9b", 0.1742, 0.8258, 0.9124], ["O", "9b", 0.1749, 0.8251, 0.315], ["O", "9b", 0.177, 0.823, 0.7174]], "relaxed_in": "r²SCAN", "starting_structure": "a calculated one from the Materials Project"}, "ground_state": {"method": "r²SCAN", "program": "our DFT code", "energy_above_hull_meV_per_atom": 38, "magnetic_order": "none"}, "notes_on_the_results": {"notes": ["The remaining notes are on the crystal's structure and ground state.", "Another structure of this formula, one from the Materials Project in space group Cm, lies 7 meV per atom below the crystal."]}, "run_times": {"this_property": ["Our DFT code, r²SCAN single point with Bader charges (25 atoms, 196 k-points): 21 s on 16 vCPUs (AMD EPYC)."]}}